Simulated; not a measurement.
{"formula": "V6SiC4", "space_group": "Cmcm", "property": "relaxed structure and formation energy", "method": {"name": "r²SCAN", "program": "dft", "known_error": "On alloys and other crystals with few anions or none in our tests, it missed measured formation enthalpies by 0.05 eV per atom and volumes by 1.5% on average. Its competing phases and elements may have used any of our builds. Put on one zero, their energies agreed within 0.13 meV per atom in nine of ten, but about one magnetic run in fifty ended in another state."}, "notes": ["A learned potential took the relaxation's first steps, and DFT finished it. No distortion of lower symmetry was looked for, except any that an order of spins or orbitals brings, so the crystal may be unstable against one.", "The hull is built from a list of measured and predicted phases of these elements, in the same method. Most of those were relaxed by a learned potential and then loosely by DFT, which in a few left the potential's cell as it was.", "In our tests the cohesive energies of 22 transition metals missed by 0.4 eV per atom on average, and a compound carries its elements' errors in proportion.", "The states at the Fermi level are averaged over about 0.1 eV.", "A label such as V1 counts that element's sites, in the structure's order.", "The formation energy is relative to bcc V, diamond Si and graphite.", "Our list of phases has no other structure of this formula, so none was compared."], "structure": {"cell": {"a": 2.99, "b": 9.808, "c": 15.241}, "sites": [["V", "4a", 0, 0, 0], ["V", "4c", 0, 0.1413, 0.25], ["V", "8f", 0, 0.2786, 0.5804], ["V", "8f", 0, 0.4607, 0.1513], ["Si", "4c", 0, 0.8339, 0.25], ["C", "8f", 0, 0.0894, 0.1231], ["C", "8f", 0, 0.3613, 0.0402]], "relaxed_in": "r²SCAN", "before_relaxation": {"source": "a calculated one from the Alexandria database", "space_group": "Cmcm", "cell": {"a": 3.004, "b": 9.858, "c": 15.327}, "sites": [["V", "4a", 0, 0, 0], ["V", "4c", 0, 0.1421, 0.25], ["V", "8f", 0, 0.2776, 0.5801], ["V", "8f", 0, 0.4612, 0.1513], ["Si", "4c", 0, 0.8352, 0.25], ["C", "8f", 0, 0.0902, 0.1232], ["C", "8f", 0, 0.3615, 0.0402]]}}, "values": {"formation_energy_eV_per_atom": -0.616, "energy_above_hull_meV_per_atom": 43, "cohesive_energy_eV_per_atom": 6.36, "band_gap_eV": 0.0, "states_at_fermi_level_per_eV_per_atom": 0.51, "unenhanced_sommerfeld_coefficient_mJ_per_K2_per_mol_of_atoms": 1.2, "density_g_per_cm3": 5.67, "volume_Å3_per_atom": 10.16, "magnetic_order": "none", "dimensions_of_bonding": 3, "is_polar": false, "nearest_neighbours_Å": {"V–C": 1.95, "V–Si": 2.41}, "neighbours": {"V1": "6 C (2 at 2.07 and 4 at 2.11 Å) and 12 V (4 at 2.77, 4 at 2.91 and 4 at 2.99 Å) [VC₆ octahedron]", "V2": "2 C at 2.00 Å (151° apart), 2 Si at 2.41 Å and 10 V (4 at 2.76, 2 at 2.99 and 4 at 3.09 Å) [1 more Si at 3.01 Å]", "V3": "5 C (1 at 2.01, 2 at 2.08 and 2 at 2.12 Å), 12 V at 2.78 to 3.09 Å and 1 Si at 2.81 Å", "V4": "3 C (1 at 1.95 and 2 at 2.00 Å), 2 Si at 2.46 Å and 10 V at 2.76 to 3.01 Å", "Si": "8 V (2 at 2.41, 4 at 2.46 and 2 at 2.81 Å)", "C1": "6 V (3 at 2.00, 1 at 2.07 and 2 at 2.08 Å)", "C2": "6 V at 1.95 to 2.12 Å"}, "shortest_distances_of_other_pairs_Å": {"Si–Si": 2.99}, "lowest_mixture_of_other_formulas": [{"formula": "V6C5", "space_group": "P3_112", "share_of_atoms": 0.75, "formation_energy_eV_per_atom": -0.662, "structure_is_from": "the Materials Project"}, {"formula": "V10Si6C", "space_group": "P-31m", "share_of_atoms": 0.232, "formation_energy_eV_per_atom": -0.683, "structure_is_by_analogy": true}, {"formula": "SiC", "space_group": "P6_3mc", "share_of_atoms": 0.018, "formation_energy_eV_per_atom": -0.3, "structure_is_from": "the Materials Project"}], "energy_above_that_mixture_meV_per_atom": 43}, "notes_on_the_results": {"notes": ["Through its 2 to 6 C, each V shares edges with 0 to 12 V, and corners with 6 to 10 V (V–C–V 87 to 180°). That count leaves out Si.", "The relaxed crystal is itself among the listed phases, one from Alexandria.", "No lower state came from starting with parallel or opposed spins."]}, "run_times": {"relaxation_and_ground_state": ["The learned potential PET-OMat, first guess at the structure, which DFT may not use (22 atoms): 8 s on 4 vCPUs (Intel Xeon).", "r²SCAN single point, 2 runs (22 atoms): 15 s (160 k-points, light settings) and 20 s (48 k-points, spin-polarised) on 4 vCPUs (AMD EPYC).", "r²SCAN single point, 20 runs: from 11 s (22 atoms, 160 k-points, spin-polarised, light settings) to 43 s (44 atoms, 80 k-points, spin-polarised, light settings) on 16 vCPUs (AMD EPYC), summing to 5.6 min.", "r²SCAN relaxation (22 atoms, 216 k-points, 5 steps): 15 s on 16 vCPUs (AMD EPYC).", "r²SCAN single point with band energies (22 atoms, 216 k-points, bands at 188 k-points): 24 s on 16 vCPUs (AMD EPYC).", "Together these used 1.7 vCPU-hours."]}}